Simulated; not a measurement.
{"material": "amorphous Ge₂₉Te₆₁Se₁₀", "family": "infrared chalcogenide glasses", "design": {"base": "Te", "second": "Ge", "second_percent": 29, "third": "Se", "third_percent": 10, "fourth": null, "fourth_percent": 0}, "nominal_atomic_percent": {"Ge": 29.0, "Se": 10.0, "Te": 61.0}, "method": "One cell of this glass, which learned potentials quenched from the melt and DFT then relaxed. One cell's values scatter about the glass's. The melts were cooled under a load, which was chosen to bring six trial glasses near their measured densities. So fast a quench leaves more disorder than a real glass has, and the composition may really crystallise or unmix. VASP then calculated the cells in r²SCAN+rVV10 at one k-point, without spin. A cell counts as relaxed if no force is over 0.15 eV/Å. A learned potential proposes how the ions follow a strain or a field, and directions in which it slides are pinned. That can leave one cell's modulus a fifth too high. The moduli are Voigt's averages, an upper bound. Neighbours are counted within 0.4 Å of the sum of their covalent radii but not across four-membered rings, and their means are over the atoms. The mean bond length averages each kind of bond's median. The formation energy is from the elements' crystals and molecules, whose runs had their own cutoff and k-meshes, with no correction. The electrons' responses are plain r²SCAN's. The spectrum is of independent electrons on a finer mesh, with the empty bands raised by HSE06's shift. Tauc's line is fitted where α is 100,000 to 400,000 per cm. The index is at 1550 nm, from that spectrum alone. The index leaves out the defects' absorption, below the Tauc gap or under 0.25 eV in r²SCAN. A nearly gapless cell's index can be a fifth from the others'.", "check_against_measurements": {"summary": "Against measurements on chalcogenide films and glasses, this method's mean error, and its root-mean-square error in a change, were: density 3% low and 4% (32 cases, and 1 with no value); Young's modulus 14% low and 20% (32 cases); index 7% high and 11% (18 cases); dielectric constant κ 4% high and 24% (8 cases, and 2 with no value); Tauc gap 22% low and 29% (27 cases). Over amorphous materials of all sorts, they were 1% high and 2% for 50 bond lengths, and 1% high and 13% for 53 coordination numbers. Between like materials the Tauc gap did no better than predicting no change. There were too few cases to judge dielectric constant κ. No formation energy or thermal conductivity was compared.", "properties": {"density": {"bar": "met", "least_change_taken_as_resolved": "10%"}, "Young's modulus": {"bar": "missed, with an error in a change of 20%, against a bar of 13% and 44% for predicting no change", "least_change_taken_as_resolved": "22%"}, "refractive index": {"bar": "missed, with an error in a change of 11%, against a bar of 3.5% and 22% for predicting no change", "least_change_taken_as_resolved": "13%"}, "mean bond length": {"bar": "missed, with an error in a change of 2.7% among films, against a bar of 2% and 22% for predicting no change", "least_change_taken_as_resolved": "4%"}, "mean coordination number": {"bar": "missed, with an error in a change of 13% (15% among films), against a bar of 10% and 69% for predicting no change", "least_change_taken_as_resolved": "17%"}}, "failed": {"Tauc gap, between like materials": "an error in a change of 29%, against a bar of 9% and 24% for predicting no change"}}, "atoms_in_the_cell": {"Ge": 29, "Se": 10, "Te": 61}, "density_g_per_cm3": 5.156, "youngs_modulus_gpa": 18.134, "mean_coordination": 2.6, "mean_bond_length_angstrom": 2.631, "formation_energy_ev_per_atom": 0.035, "refractive_index": 4.024, "tauc_gap_ev": 0.648, "bulk_modulus_gpa": 15.279, "shear_modulus_gpa": 6.963, "hse06_gap_between_levels_at_gamma_ev": 0.589, "failures": ["It gave no response to a field. Its gap in r²SCAN is under 0.25 eV, which is too narrow for a finite field."], "structure_from_the_learned_potential": {"cubic_cell_side_angstrom": 14.972, "positions_angstrom": {"Ge": [[14.212, 2.056, 1.78], [0.504, 11.642, 10.23], [0.414, 7.678, 10.575], [0.286, 0.423, 10.389], [10.734, 0.014, 14.859], [2.056, 13.782, 2.571], [6.254, 10.359, 13.825], [1.694, 6.695, 14.766], [9.69, 10.082, 8.093], [12.198, 1.651, 11.762], [6.481, 8.304, 9.498], [8.473, 11.17, 11.312], [7.629, 8.643, 5.42], [3.533, 2.877, 11.05], [2.063, 6.738, 7.017], [7.676, 4.329, 12.58], [0.931, 10.43, 2.099], [13.385, 0.238, 8.661], [3.301, 5.369, 11.717], [5.204, 4.856, 8.386], [6.542, 2.156, 13.339], [14.846, 5.783, 2.64], [9.36, 1.89, 2.933], [14.962, 9.184, 5.299], [13.734, 8.899, 11.883], [12.474, 7.911, 0.382], [5.348, 6.616, 14.162], [8.175, 14.549, 14.573], [14.918, 7.098, 8.258]], "Se": [[8.056, 0.619, 12.342], [1.332, 12.487, 0.755], [13.958, 5.986, 0.422], [14.523, 2.222, 11.761], [6.379, 6.275, 12.068], [3.475, 6.447, 8.947], [14.093, 3.686, 3.532], [3.654, 4.931, 14.223], [5.66, 3.058, 9.912], [2.15, 6.025, 2.266]], "Te": [[9.04, 5.071, 14.731], [4.087, 8.853, 14.23], [11.29, 1.601, 9.325], [14.299, 11.372, 4.104], [11.317, 3.906, 12.758], [13.596, 10.282, 0.495], [12.026, 14.236, 12.742], [2.901, 2.776, 2.167], [13.866, 1.912, 6.737], [5.632, 7.247, 4.616], [4.109, 1.183, 12.96], [1.815, 4.496, 5.758], [4.166, 0.321, 2.143], [13.511, 4.967, 8.44], [13.644, 7.071, 4.506], [0.642, 5.592, 12.077], [13.664, 9.235, 7.541], [9.727, 11.579, 13.567], [1.119, 12.634, 7.876], [11.762, 2.291, 0.871], [4.314, 3.457, 6.305], [7.477, 6.083, 8.218], [0.57, 9.804, 13.552], [1.07, 0.763, 5.577], [14.614, 14.822, 3.334], [10.184, 1.782, 5.745], [1.094, 13.486, 11.972], [11.501, 13.15, 1.574], [10.599, 8.27, 2.016], [9.292, 4.939, 3.427], [2.248, 1.532, 9.096], [7.084, 6.611, 1.111], [9.294, 13.962, 3.029], [1.187, 2.337, 0.053], [5.92, 11.504, 11.487], [11.728, 7.645, 12.886], [9.486, 12.787, 9.513], [5.081, 14.623, 8.91], [5.301, 12.195, 4.552], [2.572, 8.862, 5.584], [9.923, 7.775, 6.309], [10.649, 10.717, 5.397], [7.009, 10.151, 7.484], [11.501, 6.622, 9.363], [12.935, 11.006, 10.651], [10.987, 13.597, 5.468], [6.722, 4.467, 4.582], [2.197, 9.606, 10.612], [5.322, 10.449, 2.43], [2.507, 12.19, 4.619], [7.564, 14.082, 7.884], [7.021, 1.723, 0.945], [8.923, 8.684, 10.637], [8.544, 9.284, 14.787], [10.508, 4.586, 5.861], [5.671, 12.363, 0.432], [9.606, 4.642, 10.655], [8.298, 10.557, 3.741], [7.461, 1.487, 5.008], [12.893, 12.896, 7.69], [3.841, 12.136, 8.417]]}}, "structure_relaxed_by_dft": {"cubic_cell_side_angstrom": 15.095, "positions_angstrom": {"Ge": [[14.404, 2.197, 1.81], [0.5, 11.742, 10.27], [0.414, 7.817, 10.707], [0.294, 0.415, 10.357], [10.796, 0.077, 15.008], [2.146, 13.976, 2.547], [6.198, 10.424, 13.882], [1.749, 6.806, 14.922], [9.426, 10.037, 8.159], [12.351, 1.577, 11.894], [6.511, 8.188, 9.492], [8.461, 11.283, 11.41], [7.87, 8.361, 5.472], [3.474, 2.942, 11.063], [2.138, 6.888, 7.118], [7.65, 4.311, 12.822], [1.013, 10.595, 2.14], [13.464, 0.188, 8.715], [3.322, 5.423, 11.798], [5.208, 4.837, 8.345], [6.516, 2.106, 13.451], [15.027, 5.913, 2.703], [9.393, 1.807, 3.142], [0.147, 9.334, 5.38], [13.849, 9.076, 11.991], [12.59, 8.013, 0.417], [5.425, 6.665, 14.194], [8.194, 14.678, 14.843], [0.029, 7.256, 8.361]], "Se": [[7.961, 0.46, 12.538], [1.222, 12.69, 0.79], [14.192, 6.163, 0.448], [14.631, 2.279, 11.642], [6.541, 6.319, 12.126], [3.546, 6.475, 9.029], [14.172, 3.836, 3.539], [3.771, 4.96, 14.301], [5.628, 3.091, 9.962], [2.215, 6.039, 2.283]], "Te": [[9.156, 5.057, 14.871], [4.098, 8.864, 14.326], [11.287, 1.373, 9.523], [14.519, 11.51, 4.186], [11.363, 3.816, 12.867], [13.754, 10.367, 0.573], [12.309, 14.349, 13.029], [2.962, 2.78, 2.134], [13.847, 1.945, 6.832], [5.656, 7.359, 4.409], [4.054, 1.257, 13.016], [1.689, 4.658, 5.908], [4.306, 0.359, 1.977], [13.552, 5.196, 8.454], [13.881, 7.24, 4.611], [0.689, 5.723, 12.219], [13.96, 9.42, 7.627], [9.687, 11.846, 13.66], [1.121, 12.746, 7.919], [11.929, 2.27, 0.987], [4.217, 3.589, 6.195], [7.527, 6.046, 8.078], [0.568, 9.897, 13.713], [1.002, 0.983, 5.628], [14.855, 15.085, 3.357], [10.262, 1.642, 5.847], [1.048, 13.622, 11.998], [11.333, 13.102, 1.487], [10.664, 8.318, 1.993], [9.408, 4.99, 3.602], [2.317, 1.489, 9.097], [7.22, 6.727, 0.969], [9.222, 13.996, 3.086], [1.212, 2.404, 0.028], [5.872, 11.468, 11.47], [11.833, 7.846, 13.029], [9.584, 12.621, 9.42], [5.216, 14.667, 8.929], [5.395, 12.487, 4.527], [2.726, 8.961, 5.634], [10.238, 7.532, 7.159], [10.808, 10.806, 5.661], [6.872, 10.011, 7.397], [11.651, 6.847, 9.53], [13.02, 11.143, 10.687], [11.038, 13.609, 5.369], [6.723, 4.693, 4.547], [2.214, 9.737, 10.708], [5.662, 10.674, 2.499], [2.588, 12.352, 4.597], [7.616, 14.008, 7.792], [6.978, 1.897, 0.933], [8.995, 8.79, 10.627], [8.547, 9.465, 14.818], [10.738, 4.525, 5.931], [5.542, 12.449, 0.313], [9.428, 4.209, 10.917], [8.533, 10.521, 3.902], [7.559, 1.492, 5.208], [12.989, 12.999, 7.649], [3.82, 12.241, 8.542]]}}, "run_times": ["melt and quench on a learned NEP in LAMMPS, and an anneal on PET-MAD-S 1.6, 6 runs (100 atoms): 1,064 to 1,222 s each on 4 vCPUs (AMD EPYC).", "r²SCAN+rVV10 relaxation in VASP, 6 runs (100 atoms): 742 to 3,798 s each on 16 vCPUs (AMD EPYC, Intel Xeon).", "r²SCAN response to a field in VASP, 2 runs (100 atoms): 2,507 to 3,152 s each on 16 vCPUs (AMD EPYC, Intel Xeon).", "r²SCAN+rVV10 force constants in VASP, 2 runs (100 atoms): 633 to 1,045 s each on 16 vCPUs (Intel Xeon).", "r²SCAN+rVV10 elastic constants in VASP, 6 runs (100 atoms): 804 to 1,500 s each on 16 vCPUs (AMD EPYC, Intel Xeon).", "HSE06 levels in VASP, 4 runs (100 atoms): 261 to 283 s each on 16 vCPUs (AMD EPYC, Intel Xeon).", "r²SCAN optical spectrum in VASP, 4 runs (100 atoms): 450 to 859 s each on 16 vCPUs (AMD EPYC, Intel Xeon).", "r²SCAN response to a field in VASP, with no result, 2 runs: 112 to 7,252 s each on 16 vCPUs (AMD EPYC, Intel Xeon)."]}